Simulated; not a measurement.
{"formula": "Pt2Si", "space_group": "I4/mmm", "property": "dilute substitutional solute", "of": {"solute": "C", "on_the_site_of": "Si"}, "method": {"name": "r²SCAN supercell, relaxed in a fixed cell and corrected for its strain", "program": "dft", "known_error": "In pure non-magnetic metals, plain r²SCAN missed 22 measured heats of solution by 0.13 eV on average and up to 0.5, 32 changes of volume by 0.6 Å³ and up to 3.8, with transition metals' the worst, and 18 bindings with a vacancy by 0.07 eV and up to 0.2, and all three heats at saturation were 0.3 to 0.7 eV too high; no compound was checked."}, "notes": ["One atom of C took the place of one of Si in a supercell of 48 atoms that repeats every 9.9 Å, and the atoms were relaxed in the fixed cell.", "The values leave out spin–orbit coupling."], "structure": {"cell": {"a": 3.945, "c": 5.952}, "sites": [["Pt", "4d", 0, 0.5, 0.25], ["Si", "2a", 0, 0, 0]], "relaxed_in": "r²SCAN", "starting_structure": "a measured one from the Crystallography Open Database"}, "values": {"replaces": "Si", "heat_of_solution_from_its_element_eV": 3.51, "chemical_potential_of_the_replaced_atom_for_that_heat_from_its_element_eV": -1.88, "heat_of_solution_at_saturation_eV": 3.51, "change_of_volume_Å3_per_solute_atom": -2.7}, "ground_state": {"method": "r²SCAN", "program": "dft", "energy_above_hull_meV_per_atom": 0, "magnetic_order": "none"}, "notes_on_the_results": {"notes": ["Its heat of solution on Si is 3.51 eV, counted from graphite (space group P6_3/mmc). That is for the growth of the host that favours the solute most, with a chemical potential, counted from the element at 0 K, of −1.88 eV for Si, in equilibrium with solid Pt₅Si₂ from our own calculations. None of the compounds of C that were calculated would form first in that growth, so the heat at saturation is the same. The higher the heat at saturation, the less dissolves there. The other elements' sites weren't calculated, and may be cheaper.", "Relaxing moves the nearest atoms: 8 Pt by between 0.31 Å inwards and 0.29 Å outwards. The C ends 0.80 Å off the site, and as nearest neighbours has 4 Pt at 1.99 to 2.10 Å. By the cell's stress and the host's bulk modulus, each atom of C would shrink the crystal by 2.7 Å³, or 18% of a mean atom's volume. This state has no moments, and no run started with one on the solute.", "No site between the atoms was calculated, and C usually prefers one in a metal. The cell was relaxed again after the C had been pushed 0.3 Å off its place, so that no symmetry could hold it. That lowered the cell's energy by 0.46 eV for the lone C on Si, and the results above are for that form. A lower form may still have been missed. Zero-point motion and the entropy of vibrations are left out."]}, "run_times": {"this_property": ["Choice of a supercell: 3 s on 16 vCPUs (Intel Xeon).", "r²SCAN single point, 6 runs: from 9 s (3 atoms, 3,072 k-points) to 11 min (48 atoms, 192 k-points) on 16 vCPUs, summing to 13 min.", "r²SCAN single point (48 atoms, 3×3×3 k-mesh, spin-polarised): 11 min on 4 vCPUs (Intel Xeon).", "r²SCAN relaxation in a fixed cell, 4 runs (48 atoms, 3×3×3 k-mesh): from 17 s to 4.8 min (both of those: 4 steps) on 16 vCPUs, summing to 9.0 min.", "Together these used 6.5 vCPU-hours.", "Its runs, timed or not, include those on the perfect crystal, but not any shared ones behind its elements' energies and its competing phases."]}}